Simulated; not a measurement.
{"formula": "Hf2CoSi2", "space_group": "P4/mbm", "property": "magnetocrystalline anisotropy and orbital moments", "method": {"name": "r²SCAN with spin–orbit coupling, in the projected form, by second variation, summed by tetrahedra, without the spins' canting", "program": "dft", "known_error": "On 20 ferromagnetic metals in our tests, given their measured structures and orders, it had the measured easy direction for 16 and the anisotropy constant within a factor of two for 10, but another order can reverse its sign. r²SCAN has no unique form for spins that can tilt. On 60 random magnets with small cells, in the DFT code but with smearing, older PAW data and coarser k-meshes, the spin–orbit part in its multicollinear form, which we trust less, differed from the projected form's by a median of 21%, and had the other sign for 6."}, "notes": ["In the calculated order, spins are opposed in all of the Co–Co pairs at 4.11 Å and in none at 4.33 Å. The real crystal's pattern can be another.", "With so heavy an element, second variation can be a third off a self-consistent result.", "The anisotropy is for 0 K, and includes the dipolar energy. We haven't tested the orbital moments against measurements.", "The remaining notes are on the crystal's structure and ground state.", "r²SCAN puts the magnetic metals Cr, Fe and Co too low in energy beside many of their compounds, so one that has been made can seem unstable, most of all where that element is among its competing phases.", "r²SCAN can give a metal moments that are too large, or that the real one lacks, and can choose the wrong order."], "values": {"anisotropy_constant_MJ_per_m3": -0.48, "anisotropy_energy_meV_per_magnetic_atom": -0.23, "easy_plane_at_right_angles_to": "c", "direction_is_clear_of_the_k_point_error": true, "orbital_moments_μB": {"spins along c": {"Co": 0.05}, "spins along a": {"Co": 0.069}}}, "structure": {"cell": {"a": 6.119, "c": 4.114}, "sites": [["Hf", "4g", 0.1711, 0.6711, 0], ["Co", "2b", 0, 0, 0.5], ["Si", "4h", 0.362, 0.862, 0.5]], "relaxed_in": "r²SCAN", "starting_structure": "a calculated one from the Alexandria database"}, "ground_state": {"method": "r²SCAN", "program": "dft", "energy_above_hull_meV_per_atom": 96, "magnetic_order": "antiferromagnetic"}, "notes_on_the_results": {"notes": ["Spin–orbit coupling is added to the collinear state by second variation. In r²SCAN the spin moments within atomic spheres are Co ±0.78 μB.", "The spins lie in the plane at right angles to c. Along c they cost 0.231 meV per magnetic atom more, so K = −0.48 MJ/m³, to within about 0.01 from the k-points and how they are summed.", "In meV per magnetic atom, the energy along a less that along c is made of −0.228 from spin–orbit coupling in second variation with smearing, −0.001 from removing the smearing and −0.002 from the dipolar fields between the atoms (without a sample's shape). Half the change in each element's spin–orbit energy is Hf −0.157, Co −0.073, Si −0.002. That splits what two elements cause together equally between them, and would add up to the first part if second order were exact.", "Orbital moments are means over a site's atoms, projected on orthogonalised (Löwdin) atomic orbitals, in second variation, and positive where parallel to the atom's spin.", "The dipolar part is summed over the spin density of the run without spin–orbit coupling. It leaves out each atom's field on itself, taking an atom to be all the points that lie nearest to it. With touching spheres as the atoms, it would be −0.003 meV per magnetic atom, in place of −0.002.", "In its projected form, r²SCAN sees the spin density only along the direction that is being tested, so a tilt of the spins away from that direction has no exchange field. Symmetry lets the spins cant when they lie along some of these directions. The projected form leaves out the energy of that canting, which can exceed the whole anisotropy, and reverse its sign.", "The finest k-mesh has 1,440 points. The directions' energies are summed on it by tetrahedra, which have no smearing but converge more slowly with the k-mesh. The density, the spin and orbital moments and the elements' shares have a Gaussian smearing of 0.1 eV. The PAW data and the cutoff, of 561 eV, are the defaults of the DFT code.", "The remaining notes are on the crystal's structure and ground state.", "The crystal lies 96 meV per atom above another structure of this formula, one built by analogy with a form of Zr₂CoSi₂, in space group C2/m."]}, "run_times": {"this_property": ["r²SCAN single point (20 atoms, 180 k-points, spin-polarised): 97 s on 8 vCPUs (Intel Xeon).", "NumPy and SciPy, dipolar sum over the spin density: 18 s on 8 vCPUs (Intel Xeon).", "r²SCAN single point with force-theorem magnetic anisotropy, continued from the converged state (20 atoms, 180 k-points, 1,440-point k-mesh for the non-self-consistent bands, spin-polarised): 15 min on 8 vCPUs (Intel Xeon).", "Together these used 2.2 vCPU-hours."]}}